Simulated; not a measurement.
{"formula": "K2CuF4", "space_group": "Cmce", "property": "Bader charges", "method": {"name": "r²SCAN+U (U = 3 eV on Cu), with Bader's analysis of the density", "program": "our DFT code", "known_error": "In our tests on over 100 crystals, our DFT code's and VASP's mean charges of an element differed by 0.01 e in the median, and by about 0.3 e at most, in perchlorates, where our DFT code's match a calculation with all the electrons."}, "notes": ["A Bader charge is not an oxidation state: in a salt it's usually smaller, and in an alloy it also counts how the atoms share the space.", "Our own script averages the atoms' charges, and gives any maximum of the density on a bond between two like atoms of a non-metal or metalloid to those atoms.", "The remaining notes are on the crystal's structure and ground state.", "In our tests on five chlorides and bromides, the gap in r²SCAN with a U was up to 1.5 eV too narrow. We have tested no fluoride, whose gap may be several eV too narrow.", "r²SCAN+U can choose the wrong magnetic order, or give one to a crystal that really has none."], "caution": "The crystal's structure or ground state is in some doubt; see the notes after the results.", "values": {"mean_charges_e": {"K": 0.89, "Cu": 1.41, "F": -0.8}, "mean_basin_volumes_Å3": {"K": 19.2, "Cu": 8.6, "F": 15.0}}, "structure": {"cell": {"a": 12.701, "b": 5.839, "c": 5.839}, "sites": [["K", "8d", 0.3582, 0, 0], ["Cu", "4a", 0, 0, 0], ["F", "8d", 0.1532, 0, 0], ["F", "8f", 0, 0.2304, 0.2304]], "relaxed_in": "r²SCAN+U (U = 3 eV on Cu)", "starting_structure": "a measured one from the Crystallography Open Database"}, "ground_state": {"method": "r²SCAN+U", "program": "our DFT code", "energy_above_hull_meV_per_atom": 0, "magnetic_order": "ferromagnetic", "kind_of_order_is_decided_in_this_method": false}, "notes_on_the_results": {"notes": ["The remaining notes are on the crystal's structure and ground state.", "The magnetic order is undecided, since the lowest states are too close to rank with confidence."]}, "run_times": {"this_property": ["Our DFT code, r²SCAN+U single point with Bader charges (14 atoms, 288 k-points, spin-polarised): 28 s on 16 vCPUs (AMD EPYC)."]}}